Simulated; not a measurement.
{"formula": "RbCa2NpBr8", "space_group": "P2/m", "property": "relaxed structure and formation energy", "method": {"name": "r²SCAN+rVV10", "program": "dft", "known_error": "On compounds of Pa to Cm in our tests, with or without rVV10, it missed over 50 measured formation enthalpies by 0.07 to 0.08 eV per atom and 147 volumes by 2.2% on average."}, "notes": ["A learned potential took the relaxation's first steps, and DFT finished it. No distortion of lower symmetry was looked for, except any that an order of spins or orbitals brings, so the crystal may be unstable against one.", "The values with spin–orbit coupling rest on a further run, with no atom moved and the spins started along c. All the others leave it out. With Pa to Cm we haven't tested the coupling's effect on the formation energy against measurement, and it can differ much between functionals and between programs.", "The hull is built from a list of measured and predicted phases of these elements, in the same method. Most of those were relaxed by a learned potential and then loosely by DFT, which in a few left the potential's cell as it was.", "In our tests the cohesive energies of Th to Cm missed by up to 1 eV per atom.", "A label such as Br1 counts that element's sites, in the structure's order.", "The formation energy is relative to bcc Rb, fcc Ca, α-Np and solid Br₂.", "Our list of phases has no other structure of this formula, so none was compared.", "A partly filled 5f shell has several states in r²SCAN, and a calculation can end in one that is up to 0.1 eV per atom above the lowest, with another gap and another ranking of the magnetic orders.", "The moments on neptunium are the spins alone, without the orbital moment, which opposes the spin and is usually as large or larger. The real moments on neptunium, and their order, may be quite different, or they may vanish.", "Neptunium has no stable isotope, so this crystal is radioactive.", "Its gap is called direct or indirect in the zone of the magnetic cell, which is twice as large as the crystal's primitive cell and folds its bands. r²SCAN puts the filled 5f levels of neptunium too high and the empty ones too low, so the real gap may be much wider than r²SCAN's, as it was by 1.5 to 2 eV in our tests of three dioxides.", "With spin–orbit coupling a gap in r²SCAN+rVV10 is usually too narrow, so it needn't be nearer the real one than the gap without.", "r²SCAN+rVV10 can choose the wrong magnetic order, or give one to a crystal that really has none."], "caution": "Some of these results are doubtful; see the notes after them.", "values": {"formation_energy_eV_per_atom": -2.07, "energy_above_hull_meV_per_atom": 81, "cohesive_energy_eV_per_atom": 3.91, "band_gap_eV": 1.88, "gap_is_direct": false, "least_direct_gap_eV": 1.9, "density_g_per_cm3": 4.07, "volume_Å3_per_atom": 35.43, "magnetic_order": "antiferromagnetic", "kind_of_order_is_decided_in_this_method": false, "net_moment_μB_per_formula_unit": 0.0, "formation_energy_with_spin_orbit_eV_per_atom": -2.048, "band_gap_with_spin_orbit_eV": 1.74, "dimensions_of_bonding": 3, "is_polar": false, "nearest_neighbours_Å": {"Ca–Br": 2.85, "Np–Br": 2.87, "Rb–Br": 3.23}, "neighbours": {"Rb": "6 Br (2 at 3.23 and 4 at 3.29 Å) [RbBr₆ octahedron, angles 79 to 101°]", "Ca": "6 Br (2 at 2.85, 2 at 2.88 and 2 at 3.03 Å) [CaBr₆ octahedron, angles 79 to 100°]", "Np": "6 Br (4 at 2.87 and 2 at 2.97 Å) [NpBr₆ octahedron, angles 86 to 94°]", "Br1": "2 Ca at 2.85 Å (101° apart) and 1 Rb at 3.23 Å", "Br2": "1 Np at 2.97 Å and 2 Ca at 3.03 Å", "Br3": "1 Np at 2.87 Å, 1 Ca at 2.88 Å and 1 Rb at 3.29 Å"}, "lowest_mixture_of_other_formulas": [{"formula": "RbCaBr3", "space_group": "Cmcm", "share_of_atoms": 0.417, "formation_energy_eV_per_atom": -2.219, "structure_is_by_analogy": true}, {"formula": "NpBr3", "space_group": "P6_3/m", "share_of_atoms": 0.333, "formation_energy_eV_per_atom": -1.952, "structure_is_from": "the Materials Project"}, {"formula": "CaBr2", "space_group": "R-3m", "share_of_atoms": 0.25, "formation_energy_eV_per_atom": -2.298, "structure_is_from": "Alexandria"}], "energy_above_that_mixture_meV_per_atom": 81}, "structure": {"cell": {"a": 6.785, "b": 8.997, "c": 6.966, "beta": 90.51}, "sites": [["Rb", "1a", 0, 0, 0], ["Ca", "2l", 0.5, 0.2455, 0.5], ["Np", "1b", 0, 0.5, 0], ["Br", "2m", 0.2629, 0, 0.6156], ["Br", "2n", 0.2567, 0.5, 0.6567], ["Br", "4o", 0.265, 0.2815, 0.156]], "relaxed_in": "r²SCAN+rVV10", "before_relaxation": {"source": "a calculated one from the Alexandria database", "space_group": "P2/m", "cell": {"a": 6.921, "b": 9.178, "c": 7.103, "beta": 90.53}, "sites": [["Rb", "1a", 0, 0, 0], ["Ca", "2l", 0.5, 0.2456, 0.5], ["Np", "1b", 0, 0.5, 0], ["Br", "2m", 0.2746, 0, 0.6237], ["Br", "2n", 0.2661, 0.5, 0.671], ["Br", "4o", 0.2506, 0.2848, 0.1679]]}}, "notes_on_the_results": {"notes": ["Through its 6 Br, Ca shares edges with 2 Ca, and corners with 4 Np. Through its 6 Br, Np shares corners with 8 Ca. That count leaves out Rb.", "The CaBr₂ in the mixture lies 7 meV per atom below a measured form, which is in space group Pnnm (COD 4031227).", "The magnetic order is undecided, since the states that were compared may fill their orbitals differently."]}, "run_times": {"relaxation_and_ground_state": ["The learned potential PET-OMat, first guess at the structure, which DFT may not use (12 atoms): 8 s on 4 vCPUs (AMD EPYC).", "r²SCAN+rVV10 single point, 3 runs (12 atoms, spin-polarised): from 32 s (16 k-points, light settings) to 1.9 min (24 k-points) on 4 vCPUs (Intel Xeon), summing to 3.0 min.", "r²SCAN+rVV10 single point, 8 runs (24 atoms, 8 k-points, spin-polarised, light settings): 19 to 75 s each on 16 vCPUs (Intel Xeon), summing to 4.8 min.", "r²SCAN+rVV10 relaxation, 5 runs (spin-polarised): from 3.5 min (24 atoms, 60 k-points, 2 steps) to 13 min (24 atoms, 12 k-points, 6 steps) on 16 vCPUs (Intel Xeon), summing to 31 min.", "r²SCAN+rVV10 relaxation (24 atoms, 60 k-points, spin-polarised, 2 steps): 10 min on 32 vCPUs (Intel Xeon).", "r²SCAN+rVV10 single point with band energies, 5 runs (24 atoms, spin-polarised): from 77 s (8 k-points, bands at 16 k-points) to 10 min (60 k-points, bands at 20 k-points) on 16 vCPUs (Intel Xeon), summing to 34 min.", "r²SCAN+rVV10+SOC single point with band energies, 2 runs (24 atoms, 8 k-points): 56 min (bands at 16 k-points) and 1.7 h (with a search for the band edges over many further k-points) on 16 vCPUs (Intel Xeon).", "Together these used 66 vCPU-hours."]}}